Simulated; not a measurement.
{"material": "amorphous Si₀.₈La₀.₂O₁.₁₆N₀.₅ on GaN", "family": "amorphous insulators on GaN and silicon carbide", "design": {"channel": "GaN", "host": "Si", "guest": "La", "share": 0.2, "nitrogen": 0.3}, "what": "one periodic stack of amorphous Si₀.₈La₀.₂O₁.₁₆N₀.₅ and GaN(0001), with two interfaces", "formula": "Ga120La9H18N145O57Si36", "method": "Quenched from the melt with the learned potential PET-MAD, and partly relaxed in r²SCAN with the channel's inner planes held. The barriers use this stack's line-up, HSE06 edges for the channel, and dielectric-dependent PBE0 edges for the vibrating glass. The channel is two mirrored halves, whose backs are capped with hydrogen and face each other across a gap.", "check_against_measurements": {"summary": "Barriers for holes were compared with 18 photoemission values from three groups, mostly of simple oxides on GaN. A change of insulator within one group's values was 0.63 eV off, against 1.03 eV for predicting no change, but among the metal oxides alone it was hardly better than predicting no change. Barriers for electrons failed the same check (1.6 eV off, no better than no change), and oxynitrides, the interface's own dipole and the other properties are unchecked.", "properties": {"barrier for holes": {"bar": "missed, with an error in a change of 0.63 eV, where 0.5 was allowed and predicting no change gives 1.03", "least_change_taken_as_resolved": "0.65 eV"}}, "failed": {"barrier for electrons": "an error in a change of 1.63 eV, against a bar of 0.50 and 1.60 for predicting no change"}}, "known_limit": "Against 12 measured cases on GaN and SiC, ten of this method's conduction edges were within about 0.8 eV, as often high as low. MgO's was about 3 eV too low, and that of an oxide of Al and Ti 1.5 eV too high. So a change in the barrier for electrons between insulators was no better than predicting none.", "caveats": ["By our own rule, a cell is partly crystallised if its cations' strongest Bragg peak is over half a perfect crystal's. Glassy ones have 0.15 to 0.4 of it, and some lie between.", "The hybrid's gaps of these glasses can miss those of real films by about 2 eV either way. Silica's is 9.9 eV against a measured 8.9 (Afanas'ev and Stesmans, 2000), and MgO's barriers on GaN are 2.3 eV for holes and 0.1 for electrons, against a measured 1.2 and 2.8 (Supardan and colleagues, 2019)."], "against_photoemission": "This very pair wasn't compared. In the check's SiO₂ on GaN, the barrier for holes is within 0.1 eV of the median of 2 series of measurements (whose values span 1.2 eV). Nitrogen moves the valence edge, and this design may miss by another amount.", "quench_ps": 13.8, "partly_crystallised": false, "strongest_bragg_peak_of_the_cations": 0.235, "barriers_ev": {"electrons": 2.809, "holes": 0.112}, "r2scan_gap_at_one_k_point_ev": 1.004, "largest_force_left_ev_angstrom": 0.089, "structure_from_learned_potential": {"lattice_angstrom": [[9.567, 5.524, 0.0], [-9.567, 5.524, 0.0], [0.0, 0.0, 47.796]], "sites_fractional": [["Ga", 0.9978, 0.4973, 0.5838], ["Ga", 0.1644, 0.8294, 0.5843], ["Ga", 0.0069, 0.0029, 0.5833], ["Ga", 0.1711, 0.3314, 0.5858], ["Ga", 0.324, 0.6654, 0.5904], ["Ga", 0.3409, 0.1698, 0.5878], ["Ga", 0.5002, 0.5062, 0.5907], ["Ga", 0.6683, 0.844, 0.5858], ["Ga", 0.5085, 0.005, 0.5872], ["Ga", 0.6665, 0.3356, 0.5854], ["Ga", 0.8289, 0.6699, 0.583], ["Ga", 0.8475, 0.1746, 0.5893], ["N", 0.1656, 0.6665, 0.5722], ["N", 0.3363, 0.9985, 0.5752], ["N", 0.175, 0.1646, 0.5717], ["N", 0.3349, 0.5057, 0.5753], ["N", 0.4939, 0.8322, 0.575], ["N", 0.4993, 0.3402, 0.5737], ["N", 0.6632, 0.6717, 0.5733], ["N", 0.8402, 0.0052, 0.5731], ["N", 0.6754, 0.1696, 0.5738], ["N", 0.8312, 0.5032, 0.573], ["N", 0.0005, 0.8322, 0.5719], ["N", 0.0049, 0.3341, 0.5725], ["Ga", 0.1676, 0.6664, 0.5319], ["Ga", 0.3345, 0.0008, 0.5329], ["Ga", 0.1686, 0.167, 0.5317], ["Ga", 0.3343, 0.5015, 0.5338], ["Ga", 0.4979, 0.8324, 0.5333], ["Ga", 0.4991, 0.3349, 0.5331], ["Ga", 0.6644, 0.6664, 0.5325], ["Ga", 0.8339, 0.0012, 0.5323], ["Ga", 0.6686, 0.1669, 0.5329], ["Ga", 0.8327, 0.4999, 0.5319], ["Ga", 0.0002, 0.8332, 0.5312], ["Ga", 0.0001, 0.332, 0.5323], ["N", 0.0, 0.5, 0.5193], ["N", 0.1667, 0.8333, 0.5193], ["N", 0.0, 0.0, 0.5193], ["N", 0.1667, 0.3333, 0.5193], ["N", 0.3333, 0.6667, 0.5193], ["N", 0.3333, 0.1667, 0.5193], ["N", 0.5, 0.5, 0.5193], ["N", 0.6667, 0.8333, 0.5193], ["N", 0.5, 0.0, 0.5193], ["N", 0.6667, 0.3333, 0.5193], ["N", 0.8333, 0.6667, 0.5193], ["N", 0.8333, 0.1667, 0.5193], ["Ga", 0.0, 0.5, 0.4783], ["Ga", 0.1667, 0.8333, 0.4783], ["Ga", 0.0, 0.0, 0.4783], ["Ga", 0.1667, 0.3333, 0.4783], ["Ga", 0.3333, 0.6667, 0.4783], ["Ga", 0.3333, 0.1667, 0.4783], ["Ga", 0.5, 0.5, 0.4783], ["Ga", 0.6667, 0.8333, 0.4783], ["Ga", 0.5, 0.0, 0.4783], ["Ga", 0.6667, 0.3333, 0.4783], ["Ga", 0.8333, 0.6667, 0.4783], ["Ga", 0.8333, 0.1667, 0.4783], ["N", 0.1667, 0.6667, 0.465], ["N", 0.3333, 1.0, 0.465], ["N", 0.1667, 0.1667, 0.465], ["N", 0.3333, 0.5, 0.465], ["N", 0.5, 0.8333, 0.465], ["N", 0.5, 0.3333, 0.465], ["N", 0.6667, 0.6667, 0.465], ["N", 0.8333, 1.0, 0.465], ["N", 0.6667, 0.1667, 0.465], ["N", 0.8333, 0.5, 0.465], ["N", 0.0, 0.8333, 0.465], ["N", 1.0, 0.3333, 0.465], ["Ga", 0.1667, 0.6667, 0.424], ["Ga", 0.3333, 1.0, 0.424], ["Ga", 0.1667, 0.1667, 0.424], ["Ga", 0.3333, 0.5, 0.424], ["Ga", 0.5, 0.8333, 0.424], ["Ga", 0.5, 0.3333, 0.424], ["Ga", 0.6667, 0.6667, 0.424], ["Ga", 0.8333, 1.0, 0.424], ["Ga", 0.6667, 0.1667, 0.424], ["Ga", 0.8333, 0.5, 0.424], ["Ga", 0.0, 0.8333, 0.424], ["Ga", 1.0, 0.3333, 0.424], ["N", 0.0, 0.5, 0.4106], ["N", 0.1667, 0.8333, 0.4106], ["N", 0.0, 0.0, 0.4106], ["N", 0.1667, 0.3333, 0.4106], ["N", 0.3333, 0.6667, 0.4106], ["N", 0.3333, 0.1667, 0.4106], ["N", 0.5, 0.5, 0.4106], ["N", 0.6667, 0.8333, 0.4106], ["N", 0.5, 0.0, 0.4106], ["N", 0.6667, 0.3333, 0.4106], ["N", 0.8333, 0.6667, 0.4106], ["N", 0.8333, 0.1667, 0.4106], ["Ga", 0.0, 0.5, 0.3697], ["Ga", 0.1667, 0.8333, 0.3697], ["Ga", 0.0, 0.0, 0.3697], ["Ga", 0.1667, 0.3333, 0.3697], ["Ga", 0.3333, 0.6667, 0.3697], ["Ga", 0.3333, 0.1667, 0.3697], ["Ga", 0.5, 0.5, 0.3697], ["Ga", 0.6667, 0.8333, 0.3697], ["Ga", 0.5, 0.0, 0.3697], ["Ga", 0.6667, 0.3333, 0.3697], ["Ga", 0.8333, 0.6667, 0.3697], ["Ga", 0.8333, 0.1667, 0.3697], ["N", 0.1667, 0.6667, 0.3563], ["N", 0.3333, 1.0, 0.3563], ["N", 0.1667, 0.1667, 0.3563], ["N", 0.3333, 0.5, 0.3563], ["N", 0.5, 0.8333, 0.3563], ["N", 0.5, 0.3333, 0.3563], ["N", 0.6667, 0.6667, 0.3563], ["N", 0.8333, 1.0, 0.3563], ["N", 0.6667, 0.1667, 0.3563], ["N", 0.8333, 0.5, 0.3563], ["N", 0.0, 0.8333, 0.3563], ["N", 1.0, 0.3333, 0.3563], ["H", 0.3333, 1.0, 0.3349], ["H", 0.1667, 0.1667, 0.3349], ["H", 0.3333, 0.5, 0.3349], ["H", 0.5, 0.8333, 0.3349], ["H", 0.6667, 0.6667, 0.3349], ["H", 0.6667, 0.1667, 0.3349], ["H", 0.8333, 0.5, 0.3349], ["H", 0.0, 0.8333, 0.3349], ["H", 1.0, 0.3333, 0.3349], ["Ga", 0.9718, 0.4812, 0.0006], ["Ga", 0.165, 0.8317, 0.0012], ["Ga", 0.9948, 0.9988, 0.9986], ["Ga", 0.1617, 0.3297, 0.0038], ["Ga", 0.3223, 0.6627, 0.0026], ["Ga", 0.3336, 0.1661, 0.0027], ["Ga", 0.4976, 0.5031, 0.9973], ["Ga", 0.6661, 0.8322, 0.9985], ["Ga", 0.5005, 0.0122, 0.9994], ["Ga", 0.6793, 0.3367, 0.9994], ["Ga", 0.831, 0.6676, 0.0013], ["Ga", 0.8257, 0.1581, 0.9949], ["N", 0.1507, 0.6554, 0.0131], ["N", 0.3287, 0.9985, 0.0156], ["N", 0.1639, 0.1642, 0.0141], ["N", 0.3301, 0.4987, 0.0139], ["N", 0.4952, 0.8343, 0.0103], ["N", 0.5038, 0.3371, 0.0107], ["N", 0.6616, 0.6656, 0.0128], ["N", 0.8295, 0.9973, 0.0131], ["N", 0.6713, 0.168, 0.014], ["N", 0.8271, 0.5063, 0.0172], ["N", 0.9989, 0.8357, 0.0126], ["N", 0.9921, 0.3249, 0.0123], ["Ga", 0.1634, 0.6649, 0.0544], ["Ga", 0.3333, 0.9997, 0.0553], ["Ga", 0.1656, 0.165, 0.055], ["Ga", 0.334, 0.4999, 0.0549], ["Ga", 0.5008, 0.8348, 0.0535], ["Ga", 0.5023, 0.335, 0.0534], ["Ga", 0.6662, 0.6666, 0.0539], ["Ga", 0.8331, 0.0006, 0.0536], ["Ga", 0.6684, 0.1672, 0.054], ["Ga", 0.8326, 0.5009, 0.0561], ["Ga", 0.9998, 0.834, 0.0541], ["Ga", 0.9971, 0.3313, 0.054], ["N", 0.0, 0.5, 0.0677], ["N", 0.1667, 0.8333, 0.0677], ["N", 0.0, 0.0, 0.0677], ["N", 0.1667, 0.3333, 0.0677], ["N", 0.3333, 0.6667, 0.0677], ["N", 0.3333, 0.1667, 0.0677], ["N", 0.5, 0.5, 0.0677], ["N", 0.6667, 0.8333, 0.0677], ["N", 0.5, 0.0, 0.0677], ["N", 0.6667, 0.3333, 0.0677], ["N", 0.8333, 0.6667, 0.0677], ["N", 0.8333, 0.1667, 0.0677], ["Ga", 0.0, 0.5, 0.1087], ["Ga", 0.1667, 0.8333, 0.1087], ["Ga", 0.0, 0.0, 0.1087], ["Ga", 0.1667, 0.3333, 0.1087], ["Ga", 0.3333, 0.6667, 0.1087], ["Ga", 0.3333, 0.1667, 0.1087], ["Ga", 0.5, 0.5, 0.1087], ["Ga", 0.6667, 0.8333, 0.1087], ["Ga", 0.5, 0.0, 0.1087], ["Ga", 0.6667, 0.3333, 0.1087], ["Ga", 0.8333, 0.6667, 0.1087], ["Ga", 0.8333, 0.1667, 0.1087], ["N", 0.1667, 0.6667, 0.1221], ["N", 0.3333, 1.0, 0.1221], ["N", 0.1667, 0.1667, 0.1221], ["N", 0.3333, 0.5, 0.1221], ["N", 0.5, 0.8333, 0.1221], ["N", 0.5, 0.3333, 0.1221], ["N", 0.6667, 0.6667, 0.1221], ["N", 0.8333, 1.0, 0.1221], ["N", 0.6667, 0.1667, 0.1221], ["N", 0.8333, 0.5, 0.1221], ["N", 0.0, 0.8333, 0.1221], ["N", 1.0, 0.3333, 0.1221], ["Ga", 0.1667, 0.6667, 0.163], ["Ga", 0.3333, 1.0, 0.163], ["Ga", 0.1667, 0.1667, 0.163], ["Ga", 0.3333, 0.5, 0.163], ["Ga", 0.5, 0.8333, 0.163], ["Ga", 0.5, 0.3333, 0.163], ["Ga", 0.6667, 0.6667, 0.163], ["Ga", 0.8333, 1.0, 0.163], ["Ga", 0.6667, 0.1667, 0.163], ["Ga", 0.8333, 0.5, 0.163], ["Ga", 0.0, 0.8333, 0.163], ["Ga", 1.0, 0.3333, 0.163], ["N", 0.0, 0.5, 0.1764], ["N", 0.1667, 0.8333, 0.1764], ["N", 0.0, 0.0, 0.1764], ["N", 0.1667, 0.3333, 0.1764], ["N", 0.3333, 0.6667, 0.1764], ["N", 0.3333, 0.1667, 0.1764], ["N", 0.5, 0.5, 0.1764], ["N", 0.6667, 0.8333, 0.1764], ["N", 0.5, 0.0, 0.1764], ["N", 0.6667, 0.3333, 0.1764], ["N", 0.8333, 0.6667, 0.1764], ["N", 0.8333, 0.1667, 0.1764], ["Ga", 0.0, 0.5, 0.2174], ["Ga", 0.1667, 0.8333, 0.2174], ["Ga", 0.0, 0.0, 0.2174], ["Ga", 0.1667, 0.3333, 0.2174], ["Ga", 0.3333, 0.6667, 0.2174], ["Ga", 0.3333, 0.1667, 0.2174], ["Ga", 0.5, 0.5, 0.2174], ["Ga", 0.6667, 0.8333, 0.2174], ["Ga", 0.5, 0.0, 0.2174], ["Ga", 0.6667, 0.3333, 0.2174], ["Ga", 0.8333, 0.6667, 0.2174], ["Ga", 0.8333, 0.1667, 0.2174], ["N", 0.1667, 0.6667, 0.2307], ["N", 0.3333, 1.0, 0.2307], ["N", 0.1667, 0.1667, 0.2307], ["N", 0.3333, 0.5, 0.2307], ["N", 0.5, 0.8333, 0.2307], ["N", 0.5, 0.3333, 0.2307], ["N", 0.6667, 0.6667, 0.2307], ["N", 0.8333, 1.0, 0.2307], ["N", 0.6667, 0.1667, 0.2307], ["N", 0.8333, 0.5, 0.2307], ["N", 0.0, 0.8333, 0.2307], ["N", 1.0, 0.3333, 0.2307], ["H", 0.3333, 1.0, 0.2521], ["H", 0.1667, 0.1667, 0.2521], ["H", 0.3333, 0.5, 0.2521], ["H", 0.5, 0.8333, 0.2521], ["H", 0.6667, 0.6667, 0.2521], ["H", 0.6667, 0.1667, 0.2521], ["H", 0.8333, 0.5, 0.2521], ["H", 0.0, 0.8333, 0.2521], ["H", 1.0, 0.3333, 0.2521], ["Si", 0.9837, 0.3454, 0.7461], ["O", 0.2118, 0.5696, 0.7062], ["Si", 0.2857, 0.9361, 0.7499], ["N", 0.7352, 0.0616, 0.808], ["O", 0.0928, 0.7671, 0.6248], ["O", 0.0639, 0.9815, 0.6224], ["Si", 0.8512, 0.627, 0.7538], ["Si", 0.6334, 0.9048, 0.8932], ["N", 0.9174, 0.6791, 0.7205], ["N", 0.4945, 0.0932, 0.9651], ["O", 0.2708, 0.1262, 0.9624], ["N", 0.8437, 0.2162, 0.7616], ["O", 0.2181, 0.7665, 0.7538], ["O", 0.9558, 0.7852, 0.7665], ["O", 0.5563, 0.0896, 0.8434], ["Si", 0.9206, 0.5242, 0.807], ["O", 0.4283, 0.0207, 0.7319], ["O", 0.775, 0.7331, 0.809], ["Si", 0.9909, 0.8256, 0.637], ["O", 0.1127, 0.31, 0.742], ["N", 0.0239, 0.067, 0.8622], ["Si", 0.0676, 0.4761, 0.6902], ["O", 0.8837, 0.3664, 0.8129], ["O", 0.6879, 0.0211, 0.6737], ["O", 0.2558, 0.6003, 0.9629], ["N", 0.7256, 0.9723, 0.8628], ["N", 0.3289, 0.2731, 0.7412], ["Si", 0.5196, 0.5407, 0.665], ["Si", 0.1728, 0.6422, 0.7758], ["Si", 0.3327, 0.0174, 0.9523], ["N", 0.2952, 0.7515, 0.9166], ["La", 0.5401, 0.2898, 0.84], ["O", 0.0851, 0.6476, 0.8034], ["N", 0.3474, 0.1531, 0.6297], ["Si", 0.1496, 0.1601, 0.948], ["Si", 0.4327, 0.6907, 0.8527], ["O", 0.7589, 0.4788, 0.921], ["O", 0.5551, 0.0502, 0.6278], ["Si", 0.1079, 0.6262, 0.6381], ["O", 0.4658, 0.3668, 0.8744], ["N", 0.5498, 0.9856, 0.9042], ["O", 0.5664, 0.2083, 0.6712], ["La", 0.3086, 0.9079, 0.8261], ["Si", 0.6305, 0.9935, 0.8364], ["O", 0.6927, 0.5969, 0.7581], ["N", 0.6746, 0.8707, 0.6256], ["O", 0.5749, 0.4509, 0.8032], ["O", 0.2725, 0.6001, 0.8681], ["N", 0.5385, 0.566, 0.6286], ["O", 0.7787, 0.498, 0.6768], ["N", 0.9271, 0.9621, 0.7309], ["O", 0.5153, 0.4047, 0.6784], ["N", 0.5101, 0.7216, 0.8874], ["La", 0.6648, 0.638, 0.9263], ["O", 0.0316, 0.5974, 0.9397], ["O", 0.1619, 0.9396, 0.73], ["N", 0.2218, 0.8472, 0.963], ["O", 0.713, 0.8307, 0.9602], ["Si", 0.0271, 0.2328, 0.6467], ["N", 0.0506, 0.6045, 0.6726], ["O", 0.0577, 0.3635, 0.6674], ["La", 0.2465, 0.2994, 0.8752], ["O", 0.6322, 0.3179, 0.6224], ["Si", 0.8291, 0.984, 0.9456], ["Si", 0.7721, 0.2162, 0.7939], ["Si", 0.6456, 0.6039, 0.7907], ["O", 0.3123, 0.6651, 0.7907], ["O", 0.3166, 0.01, 0.7799], ["Si", 0.3373, 0.6452, 0.8997], ["O", 0.8321, 0.7381, 0.6228], ["Si", 0.2834, 0.3846, 0.7523], ["N", 0.4715, 0.5272, 0.9583], ["O", 0.6484, 0.3283, 0.7189], ["N", 0.7917, 0.9234, 0.9094], ["N", 0.4833, 0.8304, 0.8332], ["O", 0.0553, 0.083, 0.8044], ["N", 0.7978, 0.1123, 0.9557], ["O", 0.8354, 0.6502, 0.9618], ["O", 0.5438, 0.6677, 0.7859], ["O", 0.6346, 0.2336, 0.794], ["O", 0.1812, 0.1962, 0.9162], ["Si", 0.1916, 0.1506, 0.6377], ["O", 0.0742, 0.4945, 0.7622], ["Si", 0.3095, 0.4866, 0.9507], ["Si", 0.8795, 0.7437, 0.8351], ["O", 0.376, 0.5375, 0.7375], ["Si", 0.703, 0.0255, 0.6408], ["La", 0.1398, 0.1422, 0.7121], ["O", 0.4063, 0.5582, 0.8321], ["Si", 0.3885, 0.5778, 0.7988], ["N", 0.8623, 0.1595, 0.6293], ["La", 0.8639, 0.9837, 0.78], ["Si", 0.6321, 0.3622, 0.6875], ["Si", 0.099, 0.0428, 0.8336], ["La", 0.6739, 0.2005, 0.9326], ["O", 0.9654, 0.7883, 0.6696], ["O", 0.4808, 0.7845, 0.713], ["N", 0.0851, 0.132, 0.665], ["N", 0.8271, 0.3929, 0.9692], ["Si", 0.5169, 0.1826, 0.6386], ["O", 0.2993, 0.8937, 0.8714], ["O", 0.854, 0.517, 0.7757], ["Si", 0.6785, 0.7286, 0.6368], ["N", 0.16, 0.2745, 0.6224], ["O", 0.2646, 0.6709, 0.6275], ["O", 0.189, 0.3244, 0.9622], ["Si", 0.8636, 0.529, 0.9478], ["La", 0.6225, 0.0151, 0.7166], ["Si", 0.3753, 0.9199, 0.9009], ["O", 0.2703, 0.1255, 0.8373], ["O", 0.9913, 0.4931, 0.6215], ["Si", 0.9229, 0.6372, 0.6861], ["O", 0.2866, 0.4976, 0.9167], ["N", 0.9951, 0.0269, 0.9582], ["Si", 0.8642, 0.9538, 0.8738], ["O", 0.8666, 0.588, 0.8323], ["O", 0.9522, 0.3841, 0.7143], ["O", 0.0413, 0.867, 0.8297], ["O", 0.2961, 0.4227, 0.7858], ["O", 0.3349, 0.0231, 0.9183], ["La", 0.5147, 0.2634, 0.7586], ["Si", 0.1955, 0.7035, 0.9457], ["Si", 0.9893, 0.8544, 0.7344], ["O", 0.8289, 0.7867, 0.8636], ["O", 0.3989, 0.5535, 0.6809], ["O", 0.6691, 0.6928, 0.6701], ["Si", 0.3763, 0.6213, 0.7096]]}, "structure_after_r2scan": {"lattice_angstrom": [[9.567, 5.524, 0.0], [-9.567, 5.524, 0.0], [0.0, 0.0, 47.796]], "sites_fractional": [["Ga", 0.9977, 0.498, 0.5841], ["Ga", 0.1647, 0.8297, 0.5847], ["Ga", 0.0069, 0.0035, 0.5837], ["Ga", 0.1709, 0.3321, 0.586], ["Ga", 0.3243, 0.666, 0.5904], ["Ga", 0.3402, 0.1699, 0.5882], ["Ga", 0.5008, 0.5071, 0.5912], ["Ga", 0.6688, 0.8449, 0.5863], ["Ga", 0.5086, 0.0056, 0.5878], ["Ga", 0.6661, 0.3355, 0.5857], ["Ga", 0.829, 0.6703, 0.5834], ["Ga", 0.8479, 0.1755, 0.5898], ["N", 0.1655, 0.6671, 0.5722], ["N", 0.3367, 0.9991, 0.5753], ["N", 0.1749, 0.1647, 0.5718], ["N", 0.3355, 0.5064, 0.5753], ["N", 0.4946, 0.8334, 0.5751], ["N", 0.4988, 0.3402, 0.5739], ["N", 0.664, 0.6728, 0.5734], ["N", 0.8406, 0.006, 0.5732], ["N", 0.6754, 0.1698, 0.5739], ["N", 0.8307, 0.5035, 0.5731], ["N", 0.0006, 0.8327, 0.5721], ["N", 0.0047, 0.3349, 0.5726], ["Ga", 0.1676, 0.6666, 0.5321], ["Ga", 0.3345, 0.0008, 0.5331], ["Ga", 0.1686, 0.167, 0.5319], ["Ga", 0.3345, 0.5017, 0.534], ["Ga", 0.4979, 0.8327, 0.5335], ["Ga", 0.4989, 0.3349, 0.5333], ["Ga", 0.6644, 0.6666, 0.5327], ["Ga", 0.834, 0.0014, 0.5326], ["Ga", 0.6687, 0.1669, 0.5331], ["Ga", 0.8326, 0.4999, 0.5321], ["Ga", 0.0002, 0.8333, 0.5315], ["Ga", 0.0, 0.332, 0.5324], ["N", 0.0, 0.5, 0.5193], ["N", 0.1667, 0.8333, 0.5193], ["N", 0.0, 0.0, 0.5193], ["N", 0.1667, 0.3333, 0.5193], ["N", 0.3333, 0.6667, 0.5193], ["N", 0.3333, 0.1667, 0.5193], ["N", 0.5, 0.5, 0.5193], ["N", 0.6667, 0.8333, 0.5193], ["N", 0.5, 0.0, 0.5193], ["N", 0.6667, 0.3333, 0.5193], ["N", 0.8333, 0.6667, 0.5193], ["N", 0.8333, 0.1667, 0.5193], ["Ga", 0.0, 0.5, 0.4783], ["Ga", 0.1667, 0.8333, 0.4783], ["Ga", 0.0, 0.0, 0.4783], ["Ga", 0.1667, 0.3333, 0.4783], ["Ga", 0.3333, 0.6667, 0.4783], ["Ga", 0.3333, 0.1667, 0.4783], ["Ga", 0.5, 0.5, 0.4783], ["Ga", 0.6667, 0.8333, 0.4783], ["Ga", 0.5, 0.0, 0.4783], ["Ga", 0.6667, 0.3333, 0.4783], ["Ga", 0.8333, 0.6667, 0.4783], ["Ga", 0.8333, 0.1667, 0.4783], ["N", 0.1667, 0.6667, 0.465], ["N", 0.3333, 1.0, 0.465], ["N", 0.1667, 0.1667, 0.465], ["N", 0.3333, 0.5, 0.465], ["N", 0.5, 0.8333, 0.465], ["N", 0.5, 0.3333, 0.465], ["N", 0.6667, 0.6667, 0.465], ["N", 0.8333, 1.0, 0.465], ["N", 0.6667, 0.1667, 0.465], ["N", 0.8333, 0.5, 0.465], ["N", 0.0, 0.8333, 0.465], ["N", 1.0, 0.3333, 0.465], ["Ga", 0.1667, 0.6667, 0.424], ["Ga", 0.3333, 1.0, 0.424], ["Ga", 0.1667, 0.1667, 0.424], ["Ga", 0.3333, 0.5, 0.424], ["Ga", 0.5, 0.8333, 0.424], ["Ga", 0.5, 0.3333, 0.424], ["Ga", 0.6667, 0.6667, 0.424], ["Ga", 0.8333, 1.0, 0.424], ["Ga", 0.6667, 0.1667, 0.424], ["Ga", 0.8333, 0.5, 0.424], ["Ga", 0.0, 0.8333, 0.424], ["Ga", 1.0, 0.3333, 0.424], ["N", 0.0, 0.5, 0.4106], ["N", 0.1667, 0.8333, 0.4106], ["N", 0.0, 0.0, 0.4106], ["N", 0.1667, 0.3333, 0.4106], ["N", 0.3333, 0.6667, 0.4106], ["N", 0.3333, 0.1667, 0.4106], ["N", 0.5, 0.5, 0.4106], ["N", 0.6667, 0.8333, 0.4106], ["N", 0.5, 0.0, 0.4106], ["N", 0.6667, 0.3333, 0.4106], ["N", 0.8333, 0.6667, 0.4106], ["N", 0.8333, 0.1667, 0.4106], ["Ga", 0.0, 0.5, 0.3697], ["Ga", 0.1667, 0.8333, 0.3697], ["Ga", 0.0, 0.0, 0.3697], ["Ga", 0.1667, 0.3333, 0.3697], ["Ga", 0.3333, 0.6667, 0.3697], ["Ga", 0.3333, 0.1667, 0.3697], ["Ga", 0.5, 0.5, 0.3697], ["Ga", 0.6667, 0.8333, 0.3697], ["Ga", 0.5, 0.0, 0.3697], ["Ga", 0.6667, 0.3333, 0.3697], ["Ga", 0.8333, 0.6667, 0.3697], ["Ga", 0.8333, 0.1667, 0.3697], ["N", 0.1667, 0.6667, 0.3563], ["N", 0.3333, 1.0, 0.3563], ["N", 0.1667, 0.1667, 0.3563], ["N", 0.3333, 0.5, 0.3563], ["N", 0.5, 0.8333, 0.3563], ["N", 0.5, 0.3333, 0.3563], ["N", 0.6667, 0.6667, 0.3563], ["N", 0.8333, 1.0, 0.3563], ["N", 0.6667, 0.1667, 0.3563], ["N", 0.8333, 0.5, 0.3563], ["N", 0.0, 0.8333, 0.3563], ["N", 1.0, 0.3333, 0.3563], ["H", 0.3333, 1.0, 0.3349], ["H", 0.1667, 0.1667, 0.3349], ["H", 0.3333, 0.5, 0.3349], ["H", 0.5, 0.8333, 0.3349], ["H", 0.6667, 0.6667, 0.3349], ["H", 0.6667, 0.1667, 0.3349], ["H", 0.8333, 0.5, 0.3349], ["H", 0.0, 0.8333, 0.3349], ["H", 1.0, 0.3333, 0.3349], ["Ga", 0.9738, 0.4793, 0.0005], ["Ga", 0.1681, 0.8305, 0.0009], ["Ga", 0.9978, 0.9985, 0.9988], ["Ga", 0.1649, 0.3292, 0.0036], ["Ga", 0.3244, 0.6608, 0.0024], ["Ga", 0.3359, 0.1642, 0.0025], ["Ga", 0.5006, 0.5022, 0.9973], ["Ga", 0.6691, 0.8308, 0.9985], ["Ga", 0.5034, 0.0111, 0.9996], ["Ga", 0.6806, 0.3339, 0.9991], ["Ga", 0.8334, 0.666, 0.0012], ["Ga", 0.828, 0.1558, 0.9951], ["N", 0.1531, 0.6539, 0.013], ["N", 0.3309, 0.9973, 0.0157], ["N", 0.167, 0.1639, 0.0142], ["N", 0.3327, 0.498, 0.0141], ["N", 0.4975, 0.8326, 0.0104], ["N", 0.5055, 0.3352, 0.0109], ["N", 0.6646, 0.6646, 0.013], ["N", 0.8321, 0.9958, 0.0134], ["N", 0.6746, 0.1672, 0.0142], ["N", 0.8291, 0.5047, 0.0172], ["N", 0.0017, 0.8346, 0.0126], ["N", 0.995, 0.3237, 0.0124], ["Ga", 0.1635, 0.6646, 0.0542], ["Ga", 0.3334, 0.9996, 0.0553], ["Ga", 0.166, 0.1651, 0.0548], ["Ga", 0.3342, 0.4998, 0.0548], ["Ga", 0.5011, 0.8347, 0.0533], ["Ga", 0.5026, 0.3349, 0.0532], ["Ga", 0.6665, 0.6665, 0.0538], ["Ga", 0.8332, 0.0005, 0.0536], ["Ga", 0.6688, 0.1673, 0.054], ["Ga", 0.8326, 0.5008, 0.056], ["Ga", 0.0001, 0.8339, 0.0538], ["Ga", 0.9975, 0.3311, 0.0538], ["N", 0.0, 0.5, 0.0677], ["N", 0.1667, 0.8333, 0.0677], ["N", 0.0, 0.0, 0.0677], ["N", 0.1667, 0.3333, 0.0677], ["N", 0.3333, 0.6667, 0.0677], ["N", 0.3333, 0.1667, 0.0677], ["N", 0.5, 0.5, 0.0677], ["N", 0.6667, 0.8333, 0.0677], ["N", 0.5, 0.0, 0.0677], ["N", 0.6667, 0.3333, 0.0677], ["N", 0.8333, 0.6667, 0.0677], ["N", 0.8333, 0.1667, 0.0677], ["Ga", 0.0, 0.5, 0.1087], ["Ga", 0.1667, 0.8333, 0.1087], ["Ga", 0.0, 0.0, 0.1087], ["Ga", 0.1667, 0.3333, 0.1087], ["Ga", 0.3333, 0.6667, 0.1087], ["Ga", 0.3333, 0.1667, 0.1087], ["Ga", 0.5, 0.5, 0.1087], ["Ga", 0.6667, 0.8333, 0.1087], ["Ga", 0.5, 0.0, 0.1087], ["Ga", 0.6667, 0.3333, 0.1087], ["Ga", 0.8333, 0.6667, 0.1087], ["Ga", 0.8333, 0.1667, 0.1087], ["N", 0.1667, 0.6667, 0.1221], ["N", 0.3333, 1.0, 0.1221], ["N", 0.1667, 0.1667, 0.1221], ["N", 0.3333, 0.5, 0.1221], ["N", 0.5, 0.8333, 0.1221], ["N", 0.5, 0.3333, 0.1221], ["N", 0.6667, 0.6667, 0.1221], ["N", 0.8333, 1.0, 0.1221], ["N", 0.6667, 0.1667, 0.1221], ["N", 0.8333, 0.5, 0.1221], ["N", 0.0, 0.8333, 0.1221], ["N", 1.0, 0.3333, 0.1221], ["Ga", 0.1667, 0.6667, 0.163], ["Ga", 0.3333, 1.0, 0.163], ["Ga", 0.1667, 0.1667, 0.163], ["Ga", 0.3333, 0.5, 0.163], ["Ga", 0.5, 0.8333, 0.163], ["Ga", 0.5, 0.3333, 0.163], ["Ga", 0.6667, 0.6667, 0.163], ["Ga", 0.8333, 1.0, 0.163], ["Ga", 0.6667, 0.1667, 0.163], ["Ga", 0.8333, 0.5, 0.163], ["Ga", 0.0, 0.8333, 0.163], ["Ga", 1.0, 0.3333, 0.163], ["N", 0.0, 0.5, 0.1764], ["N", 0.1667, 0.8333, 0.1764], ["N", 0.0, 0.0, 0.1764], ["N", 0.1667, 0.3333, 0.1764], ["N", 0.3333, 0.6667, 0.1764], ["N", 0.3333, 0.1667, 0.1764], ["N", 0.5, 0.5, 0.1764], ["N", 0.6667, 0.8333, 0.1764], ["N", 0.5, 0.0, 0.1764], ["N", 0.6667, 0.3333, 0.1764], ["N", 0.8333, 0.6667, 0.1764], ["N", 0.8333, 0.1667, 0.1764], ["Ga", 0.0, 0.5, 0.2174], ["Ga", 0.1667, 0.8333, 0.2174], ["Ga", 0.0, 0.0, 0.2174], ["Ga", 0.1667, 0.3333, 0.2174], ["Ga", 0.3333, 0.6667, 0.2174], ["Ga", 0.3333, 0.1667, 0.2174], ["Ga", 0.5, 0.5, 0.2174], ["Ga", 0.6667, 0.8333, 0.2174], ["Ga", 0.5, 0.0, 0.2174], ["Ga", 0.6667, 0.3333, 0.2174], ["Ga", 0.8333, 0.6667, 0.2174], ["Ga", 0.8333, 0.1667, 0.2174], ["N", 0.1667, 0.6667, 0.2307], ["N", 0.3333, 1.0, 0.2307], ["N", 0.1667, 0.1667, 0.2307], ["N", 0.3333, 0.5, 0.2307], ["N", 0.5, 0.8333, 0.2307], ["N", 0.5, 0.3333, 0.2307], ["N", 0.6667, 0.6667, 0.2307], ["N", 0.8333, 1.0, 0.2307], ["N", 0.6667, 0.1667, 0.2307], ["N", 0.8333, 0.5, 0.2307], ["N", 0.0, 0.8333, 0.2307], ["N", 1.0, 0.3333, 0.2307], ["H", 0.3333, 1.0, 0.2521], ["H", 0.1667, 0.1667, 0.2521], ["H", 0.3333, 0.5, 0.2521], ["H", 0.5, 0.8333, 0.2521], ["H", 0.6667, 0.6667, 0.2521], ["H", 0.6667, 0.1667, 0.2521], ["H", 0.8333, 0.5, 0.2521], ["H", 0.0, 0.8333, 0.2521], ["H", 1.0, 0.3333, 0.2521], ["Si", 0.9966, 0.3438, 0.7459], ["O", 0.2197, 0.5778, 0.7063], ["Si", 0.3053, 0.9357, 0.7517], ["N", 0.7522, 0.0585, 0.808], ["O", 0.0933, 0.7679, 0.6249], ["O", 0.0631, 0.9813, 0.6225], ["Si", 0.8633, 0.6265, 0.7541], ["Si", 0.6441, 0.9012, 0.8933], ["N", 0.9305, 0.678, 0.7208], ["N", 0.5002, 0.0962, 0.9659], ["O", 0.2737, 0.121, 0.9627], ["N", 0.8562, 0.2138, 0.7614], ["O", 0.245, 0.7679, 0.7566], ["O", 0.9731, 0.783, 0.7669], ["O", 0.5726, 0.0848, 0.8439], ["Si", 0.9282, 0.519, 0.8069], ["O", 0.4514, 0.022, 0.7349], ["O", 0.7862, 0.7301, 0.8096], ["Si", 0.9912, 0.8255, 0.6374], ["O", 0.1236, 0.3055, 0.7416], ["N", 0.0376, 0.058, 0.8637], ["Si", 0.0761, 0.4803, 0.6904], ["O", 0.8972, 0.3629, 0.8127], ["O", 0.6918, 0.0252, 0.6741], ["O", 0.2614, 0.5968, 0.963], ["N", 0.7396, 0.9695, 0.8634], ["N", 0.3447, 0.2757, 0.7416], ["Si", 0.5229, 0.5422, 0.6655], ["Si", 0.1844, 0.6364, 0.7772], ["Si", 0.3397, 0.0154, 0.9522], ["N", 0.3043, 0.7478, 0.9167], ["La", 0.5508, 0.2807, 0.8394], ["O", 0.0914, 0.6442, 0.8034], ["N", 0.3463, 0.1525, 0.63], ["Si", 0.1546, 0.1576, 0.948], ["Si", 0.4468, 0.6854, 0.8529], ["O", 0.7665, 0.4791, 0.921], ["O", 0.5551, 0.0512, 0.628], ["Si", 0.1092, 0.6265, 0.6383], ["O", 0.4805, 0.3573, 0.8756], ["N", 0.5599, 0.9811, 0.905], ["O", 0.5671, 0.2108, 0.6711], ["La", 0.3212, 0.8979, 0.826], ["Si", 0.6463, 0.9892, 0.8362], ["O", 0.7073, 0.6033, 0.7583], ["N", 0.6754, 0.8723, 0.6261], ["O", 0.5885, 0.4493, 0.8029], ["O", 0.2843, 0.5992, 0.8676], ["N", 0.5402, 0.567, 0.6291], ["O", 0.7837, 0.5008, 0.6763], ["N", 0.9545, 0.9658, 0.7314], ["O", 0.5207, 0.408, 0.679], ["N", 0.5203, 0.717, 0.8881], ["La", 0.671, 0.6353, 0.9252], ["O", 0.0375, 0.5943, 0.9407], ["O", 0.1828, 0.9333, 0.7305], ["N", 0.2303, 0.845, 0.9632], ["O", 0.7181, 0.8279, 0.9608], ["Si", 0.0291, 0.2348, 0.6471], ["N", 0.0561, 0.6068, 0.6727], ["O", 0.0647, 0.3697, 0.6668], ["La", 0.2604, 0.291, 0.8744], ["O", 0.6316, 0.3188, 0.6226], ["Si", 0.8335, 0.9802, 0.9458], ["Si", 0.7856, 0.2124, 0.794], ["Si", 0.6574, 0.6036, 0.7909], ["O", 0.3138, 0.6502, 0.7949], ["O", 0.3285, 0.0116, 0.7813], ["Si", 0.3456, 0.6416, 0.8994], ["O", 0.8323, 0.7385, 0.6232], ["Si", 0.2936, 0.3827, 0.7524], ["N", 0.4776, 0.5248, 0.9584], ["O", 0.6591, 0.334, 0.7188], ["N", 0.8002, 0.9186, 0.9102], ["N", 0.4994, 0.8258, 0.8338], ["O", 0.0742, 0.0808, 0.8061], ["N", 0.7997, 0.1072, 0.9563], ["O", 0.8399, 0.6467, 0.9621], ["O", 0.5498, 0.6607, 0.7867], ["O", 0.6476, 0.2287, 0.7946], ["O", 0.1904, 0.197, 0.9167], ["Si", 0.1894, 0.1501, 0.6378], ["O", 0.0871, 0.4919, 0.7623], ["Si", 0.316, 0.4837, 0.9503], ["Si", 0.8889, 0.7368, 0.8357], ["O", 0.3781, 0.5384, 0.7385], ["Si", 0.7047, 0.028, 0.6414], ["La", 0.1628, 0.1404, 0.7119], ["O", 0.4209, 0.549, 0.8336], ["Si", 0.3968, 0.5669, 0.8003], ["N", 0.8634, 0.1618, 0.6297], ["La", 0.8904, 0.991, 0.7797], ["Si", 0.6381, 0.3649, 0.6876], ["Si", 0.1123, 0.0335, 0.8349], ["La", 0.6801, 0.1969, 0.9321], ["O", 0.969, 0.7893, 0.6698], ["O", 0.4925, 0.7838, 0.7142], ["N", 0.0858, 0.1339, 0.6652], ["N", 0.8292, 0.3903, 0.9695], ["Si", 0.5167, 0.1837, 0.6389], ["O", 0.3092, 0.8896, 0.8715], ["O", 0.8609, 0.512, 0.7756], ["Si", 0.6794, 0.7302, 0.6372], ["N", 0.1592, 0.2739, 0.6223], ["O", 0.2652, 0.6707, 0.6273], ["O", 0.1954, 0.3226, 0.9625], ["Si", 0.869, 0.5266, 0.9478], ["La", 0.6405, 0.0114, 0.7191], ["Si", 0.3855, 0.9165, 0.9007], ["O", 0.2838, 0.1168, 0.8392], ["O", 0.9907, 0.4951, 0.6216], ["Si", 0.9283, 0.6378, 0.6862], ["O", 0.2923, 0.4936, 0.9165], ["N", 0.9998, 0.0266, 0.9588], ["Si", 0.8756, 0.9469, 0.8743], ["O", 0.8736, 0.58, 0.8328], ["O", 0.9634, 0.3853, 0.7145], ["O", 0.0518, 0.8583, 0.831], ["O", 0.3032, 0.4146, 0.7863], ["O", 0.3446, 0.0194, 0.9184], ["La", 0.5305, 0.2672, 0.7594], ["Si", 0.2028, 0.701, 0.9454], ["Si", 0.0103, 0.8534, 0.735], ["O", 0.8371, 0.7776, 0.8645], ["O", 0.4024, 0.5534, 0.6817], ["O", 0.6719, 0.695, 0.6704], ["Si", 0.3821, 0.6225, 0.7105]]}, "definitions": "The barrier for holes is the channel's valence edge less the insulator's, and that for electrons is the insulator's conduction edge less the channel's. By our own rule, the glass's valence edge passes over one filled level for every 20 anions, which in oxides usually puts it 0.2 to 0.7 eV under the highest, and with nitrogen can put it further. Its conduction edge passes over up to as many empty levels that are spread over fewer than ten atoms.", "run_times": ["r²SCAN and HSE06 on the channel's crystal (4 atoms): 11 s on 16 vCPUs (Intel Xeon).", "melt, quench and vibrations of the glass with PET-MAD, 6 runs (114 atoms): 2,198 to 2,307 s each on 4 vCPUs (AMD EPYC).", "r²SCAN relaxation of the glass in the DFT code, 6 runs (114 atoms): 199 to 964 s each on 16 vCPUs (AMD EPYC, Intel Xeon).", "levels of the glass in the DFT code, once with HSE06 and twice with dielectric-dependent PBE0, 6 runs (114 atoms): 216 to 518 s each on 16 vCPUs (AMD EPYC, Intel Xeon).", "melt and quench of the insulator on the channel with PET-MAD, 10 runs (295 atoms): 745 to 1,909 s each on 16 vCPUs (AMD EPYC, Intel Xeon).", "r²SCAN relaxation of the stack in the DFT code, 10 runs (385 atoms): 384 to 1,201 s each on 16 vCPUs (AMD EPYC, Intel Xeon)."]}